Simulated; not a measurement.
{"formula": "CuIn3Sb2Te2", "space_group": "P-4m2", "property": "lattice thermal conductivity", "of": {"temperature_K": 300}, "method": {"name": "the phonons' Boltzmann equation with three-phonon, four-phonon and isotope scattering, and wave-like tunnelling between branches, on forces from r²SCAN+rVV10", "program": "The DFT code, phono3py 4.13 and FourPhonon 1.3, with our own scripts for the force constants", "known_error": "In our test of r²SCAN near 300 K on 44 crystals that are bonded in three dimensions, it lay typically 13% above single crystals' measured values and 50% above polycrystals', and one in ten was off by a factor of 2."}, "notes": ["The crystal is taken as perfectly ordered, and any mixing of its elements on one kind of site, as in a solid solution, would usually lower the conductivity, and greatly if their masses differ widely.", "The conductivity is a mean over directions, for the perfect lattice as it is at 0 K, whether or not that survives to this temperature.", "The force constants were fitted to the forces in 140 randomly displaced supercells, without the long-range forces of Born charges, for which the crystal's gap in r²SCAN+rVV10 is too narrow.", "The strongest bonds set the cubic forces' share, which says little of a loosely held atom.", "The carriers' medians are weighted by the heat that each mode carries, and that of the free path needn't be the product of the other two. These medians follow whichever modes still carry the heat, so more scattering can raise them.", "Branches are counted from the lowest at each wavevector.", "The phonons' mesh has 1,445 wavevectors, and a listed mode's share of the heat is that of all its equivalent wavevectors together. The modes nearest Γ also stand for the longer waves that the mesh misses, so their shares, and those of the lowest frequencies, depend on the mesh. The four-phonon rates are sampled at random, so the lifetime and share of a mode that is scattered mostly that way can be far off.", "Tunnelling between branches is in the conductivity, and is left out of the shares of the heat and of the medians.", "The grains' walls are taken to scatter every phonon. The values by axis within one grain have the bulk crystal's tunnelling.", "An element's sites are numbered in the order in which the structure lists them.", "Wavevectors q are in the reciprocal axes of the conventional cell.", "The values leave out spin–orbit coupling.", "The remaining notes are on the crystal's structure and ground state.", "r²SCAN+rVV10 puts Cu's and Ag's filled d levels too high, so such a compound's gap is typically 0.6 to 1.1 eV too narrow, and can close.", "With spin–orbit coupling a gap in r²SCAN+rVV10 is usually too narrow, so it needn't be nearer the real one than the gap without."], "values": {"conductivity_W_per_m_K": 6.9, "conductivity_by_axis_W_per_m_K": {"a": 7.5, "b": 7.5, "c": 5.8}, "isotopically_pure_conductivity_W_per_m_K": 7.0, "conductivity_in_100_nm_grains_W_per_m_K": 3.3, "conductivity_by_axis_within_one_100_nm_grain_W_per_m_K": {"a": 3.7, "b": 3.7, "c": 2.3}, "frequency_below_which_heat_is_carried_in_100_nm_grains_cm-1": {"50%": 42, "90%": 89}, "percent_of_heat_by_the_lowest_three_branches_in_100_nm_grains": 42, "lattice_thermal_diffusivity_mm2_per_s": 5.5, "isochoric_heat_capacity_MJ_per_m3_K": 1.25, "heat_carriers": {"median_free_path_nm": 110, "median_speed_km_per_s": 1.8, "median_lifetime_ps": 64, "percent_of_heat_capacity_that_carries_half_the_heat": 1.1}, "frequency_below_which_heat_is_carried_cm-1": {"50%": 30, "90%": 64}, "percent_of_heat_by_frequency_cm-1": {"0 to 10": 5, "10 to 20": 23, "20 to 30": 21, "30 to 40": 18, "40 to 50": 12, "50 to 60": 8, "60 to 70": 4, "70 to 80": 2, "80 to 90": 1, "over 90": 5}, "percent_of_heat_by_branch": {"1": 22, "2": 22, "3": 20, "4": 5, "5": 4, "6": 4, "7 to 24": 23}, "modes_that_carry_the_most_heat": [{"branch": 3, "at": "q = (1/17, 0, 1/5)", "equivalent_wavevectors": 8, "frequency_cm-1": 26, "speed_km_per_s": 3.7, "lifetime_ps": 140, "percent_of_heat": 4.2}, {"branch": 2, "at": "q = (1/17, 0, 0)", "equivalent_wavevectors": 4, "frequency_cm-1": 9, "speed_km_per_s": 2.2, "lifetime_ps": 670, "percent_of_heat": 3.4}, {"branch": 3, "at": "q = (1/17, 0, 0)", "equivalent_wavevectors": 4, "frequency_cm-1": 16, "speed_km_per_s": 3.7, "lifetime_ps": 210, "percent_of_heat": 3.0}, {"branch": 3, "at": "q = (1/17, 1/17, 1/5)", "equivalent_wavevectors": 8, "frequency_cm-1": 30, "speed_km_per_s": 3.5, "lifetime_ps": 100, "percent_of_heat": 2.3}, {"branch": 2, "at": "q = (1/17, 0, 1/5)", "equivalent_wavevectors": 8, "frequency_cm-1": 13, "speed_km_per_s": 1.8, "lifetime_ps": 320, "percent_of_heat": 2.3}, {"branch": 3, "at": "q = (0, 0, 1/5)", "equivalent_wavevectors": 2, "frequency_cm-1": 18, "speed_km_per_s": 3.4, "lifetime_ps": 240, "percent_of_heat": 1.9}, {"branch": 1, "at": "q = (1/17, 0, 0)", "equivalent_wavevectors": 4, "frequency_cm-1": 6, "speed_km_per_s": 1.5, "lifetime_ps": 770, "percent_of_heat": 1.8}, {"branch": 1, "at": "q = (1/17, 0, 1/5)", "equivalent_wavevectors": 8, "frequency_cm-1": 11, "speed_km_per_s": 1.6, "lifetime_ps": 310, "percent_of_heat": 1.7}], "heat_capacity_weighted_anharmonic_linewidth_percent_of_frequency": 1.3, "cubic_forces_at_classical_thermal_displacements_percent_of_harmonic": 20, "four_phonon_percent_of_heat_carrying_phonons_scattering": 20, "tunnelling_percent_of_conductivity": 1}, "structure": {"cell": {"a": 4.518, "c": 12.637}, "sites": [["Cu", "1a", 0, 0, 0], ["In", "1d", 0, 0, 0.5], ["In", "2f", 0.5, 0.5, 0.2373], ["Sb", "2g", 0, 0.5, 0.3683], ["Te", "2g", 0, 0.5, 0.8983]], "relaxed_in": "r²SCAN+rVV10", "starting_structure": "a calculated one, made by putting other elements into a structure from the Materials Project or the Crystallography Open Database and relaxing it with the learned potential PET-OMat"}, "ground_state": {"method": "r²SCAN+rVV10", "program": "dft", "energy_above_hull_meV_per_atom": 13, "magnetic_order": "none"}, "notes_on_the_results": {"notes": ["The conductivity would be 31% higher without four-phonon scattering, and 1% lower in the relaxation-time approximation.", "Our own correction for the longest sound waves, which phono3py's mesh samples poorly, gives 11% of the conductivity.", "By the fitted force constants, the lowest optical mode at Γ is 34 cm⁻¹, moving the atoms mostly perpendicular to c, with 50% of its kinetic energy on In (41% on In2) and 41% on Sb; and the lowest mode of the waves that double the cell, at Z, is 25 cm⁻¹, moving the atoms mostly perpendicular to c, with 44% of its kinetic energy on In (24% on In1 and 21% on In2), 32% on Sb and 20% on Te. Under 40 cm⁻¹ the fit can be off by tens of cm⁻¹, and can hide a weak instability.", "A separate calculation of its harmonic spectrum, by frozen waves, found no imaginary mode at its own wavevectors."]}, "run_times": {"this_property": ["Drawing of randomly displaced supercells: 1 s on 4 vCPUs (AMD EPYC).", "r²SCAN+rVV10 single point, 144 runs: from 17 s (24 atoms, 24 k-points) to 70 s (40 atoms, 48 k-points) on 16 vCPUs (AMD EPYC), summing to 69 min.", "phono3py and FourPhonon, phonon Boltzmann transport with three-phonon scattering and randomly sampled four-phonon processes, after a fit of force constants to given forces (8 atoms, 1,445 three-phonon q-points): 3.9 min on 16 vCPUs (Intel Xeon).", "Together these used 19 vCPU-hours."]}}